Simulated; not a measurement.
{"material": "I4/mcm W₅Si₃(100) on Im-3m Mo(100)", "family": "joints between two conductors", "design": {"substrate": "Mo", "film": "W5Si3", "fit": 1}, "method": "One abrupt interface between two stoichiometric slabs in vacuum, at 0 K, with the film strained to the substrate. Indices are on the axes of each space group's standard setting. Each crystal was relaxed beforehand in r²SCAN+rVV10 in VASP. The learned potential PET-MAD ranked its faces and endings, and with D3 chose the arrangement, and but for magnetic metals and some other magnets set the film's thinning and inner displacements and each slab's far face, which DFT holds as they are. r²SCAN+rVV10 in our DFT code (PAW, 480 eV, dipole correction) relaxed up to 6 Å on each side of the interface, and the same atoms of each slab alone, for up to three pairs of endings. The values are those of the pair with the highest work of separation less the cost of its two cuts, which is the potential's less what the bare slabs gain in DFT.", "check_against_measurements": {"summary": "The works were compared with published values for 30 pairs. The 6 pairs of solid elements, whose values rest on estimated surface energies, were 0.27 J/m² off (root mean square), but the 24 of a metal on a carbide, nitride or boride, mostly measured as liquid drops and then raised by 28% (the median by which the solid metals' calculated surface energies exceed their liquids' measured surface tensions), were 1.3 J/m² too high on average, and their differences hardly beat predicting none (1.15 against 1.26 J/m²). The work functions of 41 faces, nearly all of elements, were 0.31 eV off, and 0.11 eV too low on average. Works between other compounds, and the distance, are unchecked. About a fifth of the library was added after this comparison: most of its magnets, ordered alloys and semimetals, every crystal of over 24 atoms, and those with Pr, Nd or a noble gas.", "properties": {"work of separation": {"bar": "missed, with an error in a change of 1.18 J/m², against a bar of 0.45 and 1.44 for predicting no change", "least_change_taken_as_resolved": "1.45 J/m²"}, "contact potential": {"bar": "missed, with an error in a change of 0.41 eV, against a bar of 0.30 and 0.82 for predicting no change", "least_change_taken_as_resolved": "0.45 eV"}}}, "warnings": ["Nothing tests how far the two crystals would react in time, or whether this interface could be grown. Other faces, endings or oxygen contents can give very different values."], "caution": "Some of these results are doubtful; see the notes after them.", "substrate": {"formula": "Mo", "space_group": "Im-3m", "lattice_lengths_A": [3.149, 3.149, 3.149], "face": "(100)", "cells_in_the_ending": 1, "outer_planes_before_relaxing": "Mo, Mo at 1.6 Å", "bare_work_function_eV": 4.06}, "film": {"formula": "W5Si3", "space_group": "I4/mcm", "lattice_lengths_A": [9.595, 9.595, 4.925], "face": "(100)", "cells_in_the_ending": 1, "outer_planes_before_relaxing": "W₂, Si₂ at 1.0 Å, W₂ at 1.9 Å, W₂Si₂ at 2.7 Å", "on_the_relaxed_bare_face": "each element's outermost atom lies at a depth of 0.0 Å for W and 0.5 Å for Si", "note": "The lattice lengths are the unstrained crystal's, and the bare levels the strained film's.", "bare_work_function_eV": 4.5}, "fit": "2 cells of W₅Si₃(100) on 9 of Mo(100), with [001] along [001], in 89.2 Å² and 168 atoms; the film is strained by −1.6% and −4.1% in the plane and +2.3% along its normal", "values": {"work_of_separation_J_per_m2": 3.87, "shortest_distance_across_A": 2.44, "contact_potential_eV": 0.44}, "standard_errors": {}, "definitions": {"work_of_separation_J_per_m2": "The energy to part the interface into two relaxed slabs, with the film still strained.", "shortest_distance_across_A": "The shortest distance between an atom of the substrate and one of the film.", "contact_potential_eV": "The film's work function less the substrate's, on the bare faces that join."}, "search": ["the learned potential PET-MAD, with D3's dispersion, relaxed 32 placings, and has a work of separation of 3.97 J/m² for this one", "W₅Si₃ ends, before relaxing and in one cell of its face, in W₂, Si₂ at 1.0 Å, W₂ at 1.9 Å, W₂Si₂ at 2.7 Å"], "other_endings": [], "bonding": "shortest distance across 2.44 Å (W–Mo, the film's atom first); contacts within 1.17 times their covalent radii and 0.7 Å of both atoms' shortest: W–Mo 23.5 per nm² at 2.44–3.44 Å, Si–Mo 12.3 per nm² at 2.46–3.08 Å", "structure": {"cell_A": [[9.446, 0.0, 0.0], [0.0, 9.446, 0.0], [0.0, 0.0, 40.32]], "symbols": "Mo Mo Mo Mo Mo Mo Mo Mo Mo Mo Mo Mo Mo Mo Mo Mo Mo Mo Mo Mo Mo Mo Mo Mo Mo Mo Mo Mo Mo Mo Mo Mo Mo Mo Mo Mo Mo Mo Mo Mo Mo Mo Mo Mo Mo Mo Mo Mo Mo Mo Mo Mo Mo Mo Mo Mo Mo Mo Mo Mo Mo Mo Mo Mo Mo Mo Mo Mo Mo Mo Mo Mo W W Si Si W W W W Si Si W W Si Si W W W W Si Si W W W W Si Si W W Si Si W W W W Si Si W W W W Si Si W W Si Si W W W W Si Si W W W W Si Si W W Si Si W W W W Si Si W W W W Si Si W W Si Si W W W W Si Si W W W W Si Si W W Si Si W W", "substrate_atoms": 72, "positions_from_the_learned_potential_A": [[1.58, 1.58, 6.82], [0.0, 0.0, 8.17], [1.58, 1.58, 9.83], [0.0, 0.0, 11.36], [1.58, 1.58, 12.92], [0.01, 9.45, 14.5], [1.6, 1.6, 15.96], [0.07, 0.48, 17.51], [1.58, 4.73, 6.82], [0.0, 3.15, 8.17], [1.58, 4.72, 9.83], [0.0, 3.15, 11.36], [1.58, 4.73, 12.95], [9.44, 3.17, 14.48], [1.56, 4.68, 16.07], [0.04, 3.27, 17.87], [1.58, 7.88, 6.82], [0.0, 6.3, 8.17], [1.58, 7.87, 9.83], [0.0, 6.3, 11.36], [1.58, 7.87, 12.96], [0.01, 6.32, 14.51], [1.6, 7.93, 16.08], [9.38, 6.15, 17.58], [4.73, 1.58, 6.82], [3.15, 0.0, 8.17], [4.73, 1.58, 9.83], [3.15, 0.0, 11.36], [4.72, 1.58, 12.96], [3.16, 9.43, 14.51], [4.64, 1.58, 16.11], [2.86, 2.84, 17.77], [4.73, 4.73, 6.82], [3.15, 3.15, 8.17], [4.73, 4.72, 9.83], [3.15, 3.15, 11.36], [4.72, 4.73, 12.98], [3.15, 3.16, 14.53], [4.67, 4.65, 16.17], [4.11, 4.54, 19.2], [4.73, 7.88, 6.82], [3.15, 6.3, 8.17], [4.73, 7.87, 9.83], [3.15, 6.3, 11.36], [4.73, 7.86, 12.98], [3.15, 6.29, 14.52], [4.72, 7.87, 16.13], [3.03, 6.29, 17.57], [7.88, 1.58, 6.82], [6.3, 0.0, 8.17], [7.87, 1.58, 9.83], [6.3, 0.0, 11.36], [7.86, 1.58, 12.93], [6.29, 9.43, 14.46], [7.86, 1.71, 15.98], [6.34, 0.28, 17.37], [7.88, 4.73, 6.82], [6.3, 3.15, 8.17], [7.87, 4.72, 9.83], [6.3, 3.15, 11.36], [7.86, 4.73, 12.95], [6.27, 3.17, 14.52], [7.9, 4.65, 16.09], [6.11, 3.1, 17.76], [7.88, 7.88, 6.82], [6.3, 6.3, 8.17], [7.87, 7.87, 9.83], [6.3, 6.3, 11.36], [7.87, 7.87, 12.96], [6.29, 6.29, 14.59], [7.88, 7.87, 16.07], [6.55, 5.88, 17.74], [5.88, 9.03, 33.5], [8.24, 7.77, 33.5], [8.25, 0.76, 32.84], [5.88, 6.58, 32.83], [8.24, 5.86, 31.79], [5.88, 1.49, 31.79], [9.42, 8.4, 31.06], [7.06, 8.4, 31.07], [9.42, 3.68, 31.46], [7.06, 3.68, 31.45], [8.24, 1.6, 30.39], [5.88, 5.75, 30.39], [8.24, 6.78, 29.44], [5.88, 0.57, 29.44], [8.24, 4.33, 29.02], [5.88, 3.02, 29.02], [5.88, 7.68, 28.42], [8.24, 9.12, 28.42], [5.87, 5.27, 27.89], [8.24, 2.07, 27.9], [5.88, 1.07, 27.01], [8.24, 6.28, 27.0], [7.06, 3.67, 26.25], [9.42, 3.67, 26.25], [7.06, 8.4, 26.25], [9.42, 8.4, 26.25], [5.88, 6.28, 25.49], [8.24, 1.07, 25.49], [5.88, 2.09, 24.61], [8.25, 5.26, 24.63], [5.89, 9.12, 24.1], [8.25, 7.68, 24.08], [8.25, 2.99, 23.47], [5.91, 4.37, 23.53], [8.25, 0.56, 22.97], [5.85, 6.8, 23.07], [8.26, 5.72, 22.17], [5.94, 1.55, 22.15], [9.39, 8.37, 21.38], [7.04, 8.35, 21.41], [9.44, 3.65, 21.03], [7.09, 3.62, 21.13], [8.27, 1.51, 20.46], [1.17, 5.79, 20.56], [8.18, 6.34, 19.78], [1.24, 0.99, 19.64], [1.2, 7.88, 18.93], [8.01, 8.63, 18.9], [1.16, 9.03, 33.5], [3.52, 7.77, 33.5], [3.52, 0.76, 32.84], [1.16, 6.58, 32.83], [3.52, 5.86, 31.79], [1.16, 1.49, 31.79], [4.7, 8.4, 31.06], [2.34, 8.4, 31.07], [4.7, 3.68, 31.46], [2.34, 3.68, 31.45], [3.52, 1.6, 30.39], [1.15, 5.75, 30.39], [3.51, 6.78, 29.44], [1.16, 0.57, 29.44], [3.51, 4.33, 29.02], [1.16, 3.02, 29.02], [1.15, 7.68, 28.42], [3.52, 9.12, 28.42], [1.15, 5.27, 27.89], [3.52, 2.07, 27.9], [1.16, 1.07, 27.01], [3.51, 6.28, 27.0], [2.33, 3.67, 26.25], [4.69, 3.67, 26.25], [2.33, 8.4, 26.25], [4.7, 8.4, 26.25], [1.15, 6.28, 25.49], [3.52, 1.07, 25.49], [1.15, 2.09, 24.6], [3.51, 5.28, 24.62], [1.14, 9.12, 24.08], [3.5, 7.7, 24.08], [3.5, 3.0, 23.52], [1.15, 4.37, 23.48], [3.52, 0.61, 23.04], [1.16, 6.79, 22.99], [3.48, 5.77, 22.17], [1.13, 1.59, 22.11], [4.67, 8.46, 21.44], [2.3, 8.53, 21.43], [4.75, 3.62, 21.38], [2.36, 3.68, 21.14], [3.54, 1.59, 20.58], [5.86, 5.77, 20.77], [3.4, 6.89, 19.9], [5.83, 0.77, 19.75], [5.5, 7.72, 18.94], [3.41, 0.02, 18.39]], "relaxed_positions_A": [[1.58, 1.58, 6.82], [0.0, 0.0, 8.17], [1.58, 1.58, 9.83], [0.0, 0.0, 11.36], [1.58, 1.57, 12.92], [-0.0, 9.44, 14.46], [1.61, 1.59, 15.93], [0.09, 0.43, 17.47], [1.58, 4.73, 6.82], [0.0, 3.15, 8.17], [1.58, 4.72, 9.83], [0.0, 3.15, 11.36], [1.58, 4.73, 12.96], [9.46, 3.17, 14.47], [1.59, 4.67, 16.12], [0.02, 3.26, 17.87], [1.58, 7.88, 6.82], [0.0, 6.3, 8.17], [1.58, 7.87, 9.83], [0.0, 6.3, 11.36], [1.59, 7.87, 12.95], [0.02, 6.31, 14.5], [1.58, 7.95, 16.04], [9.4, 6.14, 17.57], [4.73, 1.58, 6.82], [3.15, 0.0, 8.17], [4.73, 1.58, 9.83], [3.15, 0.0, 11.36], [4.72, 1.57, 12.95], [3.17, 9.42, 14.49], [4.61, 1.58, 16.1], [2.89, 2.7, 17.82], [4.73, 4.73, 6.82], [3.15, 3.15, 8.17], [4.73, 4.72, 9.83], [3.15, 3.15, 11.36], [4.72, 4.73, 12.97], [3.15, 3.16, 14.51], [4.68, 4.66, 16.15], [4.05, 4.51, 19.16], [4.73, 7.88, 6.82], [3.15, 6.3, 8.17], [4.73, 7.87, 9.83], [3.15, 6.3, 11.36], [4.74, 7.86, 12.97], [3.16, 6.29, 14.49], [4.74, 7.88, 16.1], [3.08, 6.37, 17.51], [7.88, 1.58, 6.82], [6.3, 0.0, 8.17], [7.87, 1.58, 9.83], [6.3, 0.0, 11.36], [7.86, 1.57, 12.94], [6.3, 9.44, 14.44], [7.87, 1.72, 16.0], [6.33, 0.29, 17.35], [7.88, 4.73, 6.82], [6.3, 3.15, 8.17], [7.87, 4.72, 9.83], [6.3, 3.15, 11.36], [7.87, 4.73, 12.95], [6.28, 3.17, 14.51], [7.91, 4.64, 16.07], [6.09, 3.11, 17.82], [7.88, 7.88, 6.82], [6.3, 6.3, 8.17], [7.87, 7.87, 9.83], [6.3, 6.3, 11.36], [7.88, 7.87, 12.95], [6.3, 6.29, 14.54], [7.87, 7.87, 16.07], [6.54, 5.86, 17.69], [5.86, 9.03, 33.53], [8.22, 7.77, 33.53], [8.22, 0.77, 32.87], [5.86, 6.59, 32.87], [8.22, 5.87, 31.82], [5.85, 1.49, 31.82], [9.4, 8.41, 31.09], [7.04, 8.4, 31.1], [9.39, 3.68, 31.49], [7.03, 3.68, 31.48], [8.22, 1.6, 30.43], [5.85, 5.76, 30.42], [8.21, 6.79, 29.47], [5.86, 0.58, 29.47], [8.21, 4.33, 29.05], [5.86, 3.03, 29.05], [5.85, 7.69, 28.45], [8.22, 9.12, 28.45], [5.85, 5.28, 27.93], [8.22, 2.08, 27.93], [5.86, 1.08, 27.04], [8.21, 6.29, 27.04], [7.03, 3.68, 26.28], [9.39, 3.68, 26.28], [7.03, 8.41, 26.28], [9.4, 8.41, 26.28], [5.85, 6.29, 25.52], [8.21, 1.08, 25.52], [5.86, 2.1, 24.63], [8.22, 5.26, 24.65], [5.87, 9.13, 24.11], [8.22, 7.68, 24.09], [8.23, 2.97, 23.51], [5.87, 4.39, 23.55], [8.22, 0.56, 22.97], [5.82, 6.8, 23.06], [8.25, 5.72, 22.16], [5.91, 1.53, 22.14], [9.37, 8.37, 21.37], [7.02, 8.33, 21.41], [9.41, 3.63, 21.01], [7.07, 3.6, 21.15], [8.25, 1.48, 20.41], [1.12, 5.79, 20.55], [8.15, 6.27, 19.72], [1.26, 1.03, 19.6], [1.24, 7.89, 18.93], [8.01, 8.64, 18.92], [1.13, 9.03, 33.53], [3.5, 7.77, 33.53], [3.5, 0.77, 32.87], [1.13, 6.59, 32.87], [3.5, 5.87, 31.82], [1.13, 1.49, 31.82], [4.67, 8.41, 31.09], [2.31, 8.4, 31.1], [4.67, 3.68, 31.49], [2.31, 3.68, 31.48], [3.49, 1.6, 30.43], [1.13, 5.76, 30.42], [3.49, 6.79, 29.47], [1.13, 0.58, 29.47], [3.49, 4.33, 29.05], [1.13, 3.03, 29.05], [1.13, 7.69, 28.45], [3.49, 9.12, 28.45], [1.13, 5.28, 27.93], [3.49, 2.08, 27.93], [1.13, 1.08, 27.04], [3.49, 6.29, 27.04], [2.31, 3.68, 26.28], [4.67, 3.68, 26.28], [2.31, 8.41, 26.28], [4.67, 8.41, 26.28], [1.13, 6.29, 25.52], [3.49, 1.08, 25.52], [1.12, 2.11, 24.62], [3.48, 5.27, 24.65], [1.11, 9.14, 24.09], [3.48, 7.7, 24.09], [3.47, 2.99, 23.54], [1.13, 4.38, 23.51], [3.49, 0.6, 23.05], [1.14, 6.8, 23.0], [3.46, 5.76, 22.18], [1.1, 1.58, 22.09], [4.65, 8.45, 21.45], [2.27, 8.53, 21.41], [4.73, 3.62, 21.37], [2.33, 3.68, 21.13], [3.52, 1.6, 20.6], [5.85, 5.74, 20.72], [3.39, 6.87, 19.9], [5.8, 0.76, 19.73], [5.5, 7.72, 18.93], [3.46, 0.04, 18.38]], "largest_force_eV_per_A": 0.055}, "notes_on_the_results": {"warnings": ["The joined cell has rearranged, moving an atom of Mo in Mo by 2.7 Å, and another search could end elsewhere."]}, "run_times": ["structure search with the learned potential PET-MAD and D3 (168 atoms): 338 s on 16 vCPUs (AMD EPYC).", "r²SCAN+rVV10 relaxation of a slab in our DFT code, 3 runs (72 to 168 atoms): 72 to 548 s each on 16 vCPUs (AMD EPYC).", "r²SCAN+rVV10 single point of a slab in our DFT code (168 atoms): 295 s on 60 vCPUs (AMD EPYC).", "r²SCAN+rVV10 single point of a slab in our DFT code, 2 runs (72 to 96 atoms): 80 to 96 s each on 16 vCPUs (AMD EPYC)."]}